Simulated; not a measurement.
{"material": "amorphous Ti₀.₆Zr₀.₄O₂ on GaN", "family": "amorphous insulators on GaN and silicon carbide", "design": {"channel": "GaN", "host": "Ti", "guest": "Zr", "share": 0.4, "nitrogen": 0}, "what": "one cell of amorphous Ti₀.₆Zr₀.₄O₂", "formula": "Ti21Zr14O70", "method": "Quenched from the melt with the learned potential PET-MAD, which also gave the vibrations, and relaxed with its cell in r²SCAN (our DFT code). The gap with vibrations is from one snapshot, so its difference from the gap at rest is noisy. A gap is at Γ. It passes over one filled level for every 20 anions, and up to as many empty ones that are spread over fewer than ten atoms. The optical permittivity is from r²SCAN in VASP.", "check_against_measurements": {"summary": "Barriers for holes were compared with 18 photoemission values from three groups, mostly of simple oxides on GaN. A change of insulator within one group's values was 0.63 eV off, against 1.03 eV for predicting no change, but among the metal oxides alone it was hardly better than predicting no change. Barriers for electrons failed the same check (1.6 eV off, no better than no change), and oxynitrides, the interface's own dipole and the other properties are unchecked.", "properties": {"barrier for holes": {"bar": "missed, with an error in a change of 0.63 eV, where 0.5 was allowed and predicting no change gives 1.03", "least_change_taken_as_resolved": "0.65 eV"}}, "failed": {"barrier for electrons": "an error in a change of 1.63 eV, against a bar of 0.50 and 1.60 for predicting no change"}}, "known_limit": "Against 12 measured cases on GaN and SiC, ten of this method's conduction edges were within about 0.8 eV, as often high as low. MgO's was about 3 eV too low, and that of an oxide of Al and Ti 1.5 eV too high. So a change in the barrier for electrons between insulators was no better than predicting none.", "caveats": ["By our own rule, a cell is partly crystallised if its cations' strongest Bragg peak is over half a perfect crystal's. Glassy ones have 0.15 to 0.4 of it, and some lie between.", "The hybrid's gaps of these glasses can miss those of real films by about 2 eV either way. Silica's is 9.9 eV against a measured 8.9 (Afanas'ev and Stesmans, 2000), and MgO's barriers on GaN are 2.3 eV for holes and 0.1 for electrons, against a measured 1.2 and 2.8 (Supardan and colleagues, 2019)."], "quench_ps": 14.7, "partly_crystallised": false, "density_g_cm3": 4.149, "optical_permittivity_zz": 4.487, "gap_ev": {"r2scan": 3.421, "hse06": 4.611, "dielectric_dependent_pbe0": 5.117, "dielectric_dependent_pbe0_with_vibrations": 5.062}, "cations": {"Ti": {"anions_around": 5.429, "median_bond_angstrom": 1.919}, "Zr": {"anions_around": 6.857, "median_bond_angstrom": 2.159}}, "largest_force_left_ev_angstrom": 0.026, "structure_from_learned_potential": {"lattice_angstrom": [[11.102, 0.0, 0.0], [0.0, 11.102, 0.0], [0.0, 0.0, 11.102]], "sites_fractional": [["O", 0.9376, 0.4927, 0.0037], ["O", 0.022, 0.6267, 0.1826], ["O", 0.7825, 0.6143, 0.168], ["O", 0.4228, 0.6408, 0.1678], ["O", 0.4248, 0.0162, 0.7283], ["O", 0.2188, 0.9698, 0.3727], ["Ti", 0.8775, 0.3289, 0.014], ["Ti", 0.3541, 0.4717, 0.1503], ["Zr", 0.0573, 0.1997, 0.1907], ["Ti", 0.5007, 0.7795, 0.0537], ["Ti", 0.1755, 0.8672, 0.0473], ["Ti", 0.7647, 0.6336, 0.5242], ["Ti", 0.8848, 0.8851, 0.0639], ["O", 0.0253, 0.4054, 0.2782], ["O", 0.2363, 0.5594, 0.2785], ["O", 0.4363, 0.1285, 0.9972], ["Ti", 0.9513, 0.1898, 0.5519], ["O", 0.8747, 0.2769, 0.422], ["O", 0.4072, 0.1615, 0.2519], ["Zr", 0.5347, 0.2926, 0.918], ["O", 0.2705, 0.9857, 0.9773], ["O", 0.5353, 0.0066, 0.1731], ["Zr", 0.5633, 0.607, 0.8134], ["Ti", 0.3446, 0.0827, 0.853], ["O", 0.881, 0.2076, 0.9095], ["O", 0.481, 0.4464, 0.2748], ["O", 0.2953, 0.4046, 0.6768], ["O", 0.7936, 0.9369, 0.8056], ["O", 0.5477, 0.43, 0.8128], ["O", 0.0594, 0.3071, 0.0433], ["Zr", 0.8104, 0.1184, 0.7764], ["Ti", 0.7671, 0.9571, 0.5019], ["O", 0.0289, 0.9267, 0.9997], ["Zr", 0.8381, 0.7615, 0.7783], ["O", 0.6343, 0.1259, 0.8592], ["O", 0.9832, 0.7551, 0.4132], ["O", 0.1892, 0.1113, 0.7927], ["O", 0.9824, 0.0396, 0.2114], ["Ti", 0.1113, 0.981, 0.7078], ["O", 0.6057, 0.7752, 0.1692], ["O", 0.178, 0.6302, 0.7171], ["O", 0.7694, 0.8005, 0.5514], ["O", 0.1452, 0.5272, 0.509], ["Zr", 0.061, 0.6934, 0.5735], ["O", 0.8927, 0.628, 0.6327], ["O", 0.211, 0.7731, 0.4999], ["O", 0.4188, 0.7941, 0.4008], ["Ti", 0.5696, 0.3131, 0.2174], ["O", 0.1171, 0.2049, 0.3629], ["O", 0.2977, 0.2685, 0.4685], ["Ti", 0.8544, 0.3828, 0.3116], ["O", 0.425, 0.7106, 0.9039], ["O", 0.5498, 0.9139, 0.9489], ["Zr", 0.1828, 0.3989, 0.3804], ["O", 0.8723, 0.2749, 0.1731], ["O", 0.6502, 0.7687, 0.7718], ["O", 0.6082, 0.6189, 0.0031], ["O", 0.6311, 0.5959, 0.6115], ["O", 0.8908, 0.8327, 0.2217], ["O", 0.1454, 0.8207, 0.2104], ["Ti", 0.9048, 0.6701, 0.2717], ["O", 0.8319, 0.2391, 0.6429], ["O", 0.764, 0.5904, 0.8285], ["O", 0.9728, 0.0692, 0.6889], ["O", 0.2528, 0.5154, 0.0287], ["O", 0.2174, 0.0941, 0.1785], ["Ti", 0.2817, 0.7258, 0.8116], ["Zr", 0.6046, 0.5973, 0.2298], ["Ti", 0.7776, 0.5704, 0.9894], ["Zr", 0.3354, 0.9069, 0.5408], ["O", 0.2386, 0.3538, 0.2058], ["O", 0.9211, 0.0203, 0.4632], ["Ti", 0.5425, 0.0674, 0.3364], ["Zr", 0.25, 0.2363, 0.6486], ["O", 0.2532, 0.8656, 0.7308], ["Ti", 0.2759, 0.1283, 0.3568], ["O", 0.6281, 0.6592, 0.3982], ["Ti", 0.2887, 0.5467, 0.6127], ["O", 0.7719, 0.0014, 0.0527], ["O", 0.6127, 0.2113, 0.3416], ["O", 0.3934, 0.5691, 0.4805], ["Ti", 0.5041, 0.6822, 0.5192], ["O", 0.7307, 0.4056, 0.9842], ["O", 0.1951, 0.0402, 0.5822], ["Ti", 0.6226, 0.0551, 0.0318], ["O", 0.3569, 0.8583, 0.1354], ["O", 0.4073, 0.6408, 0.6955], ["O", 0.0121, 0.8281, 0.6973], ["O", 0.4171, 0.0523, 0.4509], ["O", 0.6895, 0.0334, 0.6253], ["O", 0.3838, 0.2373, 0.8073], ["Zr", 0.0357, 0.9235, 0.3342], ["O", 0.4636, 0.3725, 0.0666], ["O", 0.8554, 0.7513, 0.9656], ["O", 0.0827, 0.2763, 0.6005], ["Zr", 0.2968, 0.7343, 0.2836], ["Zr", 0.0975, 0.4789, 0.1053], ["Ti", 0.3664, 0.041, 0.1203], ["O", 0.696, 0.4165, 0.2447], ["O", 0.6684, 0.9676, 0.3787], ["O", 0.1866, 0.7436, 0.9472], ["O", 0.8469, 0.5471, 0.3936], ["O", 0.6289, 0.2161, 0.0831], ["O", 0.4977, 0.8368, 0.6047], ["Zr", 0.5903, 0.9355, 0.7528]]}, "structure_after_r2scan": {"lattice_angstrom": [[11.132, -0.053, 0.082], [-0.053, 11.237, -0.014], [0.082, -0.014, 10.886]], "sites_fractional": [["O", 0.9435, 0.4826, 0.9981], ["O", 0.0267, 0.6228, 0.1777], ["O", 0.7898, 0.6099, 0.1576], ["O", 0.421, 0.6498, 0.1736], ["O", 0.4247, 0.0136, 0.7212], ["O", 0.211, 0.9775, 0.3741], ["Ti", 0.8892, 0.3163, 0.0058], ["Ti", 0.3554, 0.475, 0.1553], ["Zr", 0.0543, 0.1986, 0.1935], ["Ti", 0.4834, 0.8033, 0.0616], ["Ti", 0.1736, 0.87, 0.0531], ["Ti", 0.7642, 0.6382, 0.5163], ["Ti", 0.8825, 0.8844, 0.0563], ["O", 0.0257, 0.4028, 0.2762], ["O", 0.2356, 0.5571, 0.2835], ["O", 0.433, 0.1371, 0.9983], ["Ti", 0.9548, 0.1904, 0.5491], ["O", 0.8742, 0.2776, 0.4197], ["O", 0.4058, 0.1623, 0.2549], ["Zr", 0.5377, 0.295, 0.9161], ["O", 0.2748, 0.9828, 0.9775], ["O", 0.5298, 0.0048, 0.1727], ["Zr", 0.5642, 0.6032, 0.8226], ["Ti", 0.3495, 0.0813, 0.852], ["O", 0.8974, 0.1867, 0.9122], ["O", 0.4853, 0.4556, 0.2745], ["O", 0.2851, 0.4062, 0.6862], ["O", 0.7891, 0.9361, 0.799], ["O", 0.5457, 0.4294, 0.8068], ["O", 0.0673, 0.3028, 0.0419], ["Zr", 0.8098, 0.1148, 0.7768], ["Ti", 0.7633, 0.9586, 0.4999], ["O", 0.0311, 0.9257, 0.9952], ["Zr", 0.8327, 0.7616, 0.7724], ["O", 0.6366, 0.1307, 0.8605], ["O", 0.9756, 0.7542, 0.4135], ["O", 0.1942, 0.1126, 0.7974], ["O", 0.9828, 0.0386, 0.212], ["Ti", 0.1089, 0.9804, 0.7153], ["O", 0.6126, 0.7734, 0.1423], ["O", 0.176, 0.6371, 0.7208], ["O", 0.7648, 0.8049, 0.5563], ["O", 0.1457, 0.5295, 0.5142], ["Zr", 0.0606, 0.6927, 0.5723], ["O", 0.8907, 0.632, 0.6277], ["O", 0.2092, 0.7741, 0.4871], ["O", 0.4216, 0.8045, 0.3979], ["Ti", 0.5682, 0.3166, 0.2201], ["O", 0.113, 0.2069, 0.3685], ["O", 0.2964, 0.27, 0.4713], ["Ti", 0.8538, 0.3825, 0.3077], ["O", 0.4353, 0.7174, 0.9213], ["O", 0.5377, 0.9298, 0.9445], ["Zr", 0.1785, 0.3981, 0.3864], ["O", 0.8726, 0.2714, 0.1687], ["O", 0.645, 0.7673, 0.7832], ["O", 0.6149, 0.5755, 0.0092], ["O", 0.6303, 0.6035, 0.6054], ["O", 0.8916, 0.8304, 0.2157], ["O", 0.1414, 0.8188, 0.2172], ["Ti", 0.9062, 0.6685, 0.2638], ["O", 0.8361, 0.2366, 0.6451], ["O", 0.7632, 0.5886, 0.8238], ["O", 0.9766, 0.0682, 0.689], ["O", 0.2591, 0.5137, 0.0267], ["O", 0.2149, 0.1018, 0.1783], ["Ti", 0.2853, 0.7255, 0.8197], ["Zr", 0.6063, 0.599, 0.2091], ["Ti", 0.7821, 0.5484, 0.9816], ["Zr", 0.3362, 0.9077, 0.544], ["O", 0.2423, 0.3564, 0.2105], ["O", 0.9177, 0.0214, 0.4636], ["Ti", 0.5399, 0.0712, 0.3395], ["Zr", 0.2522, 0.2382, 0.6555], ["O", 0.2559, 0.8599, 0.7343], ["Ti", 0.2706, 0.1302, 0.3604], ["O", 0.635, 0.6687, 0.3849], ["Ti", 0.2873, 0.5483, 0.6238], ["O", 0.7678, 0.9993, 0.05], ["O", 0.609, 0.2147, 0.3467], ["O", 0.3917, 0.5847, 0.4873], ["Ti", 0.511, 0.692, 0.5051], ["O", 0.743, 0.3842, 0.9622], ["O", 0.1954, 0.0347, 0.5876], ["Ti", 0.6227, 0.0604, 0.0319], ["O", 0.3472, 0.8685, 0.1503], ["O", 0.4003, 0.6308, 0.7216], ["O", 0.0131, 0.8284, 0.6957], ["O", 0.4144, 0.0538, 0.4556], ["O", 0.6854, 0.0353, 0.623], ["O", 0.391, 0.2339, 0.7992], ["Zr", 0.0308, 0.9221, 0.3356], ["O", 0.4638, 0.3719, 0.0688], ["O", 0.859, 0.7539, 0.9579], ["O", 0.084, 0.2756, 0.6015], ["Zr", 0.2893, 0.7327, 0.2959], ["Zr", 0.1018, 0.4752, 0.1019], ["Ti", 0.3639, 0.0484, 0.1221], ["O", 0.6978, 0.4164, 0.237], ["O", 0.6635, 0.9689, 0.3758], ["O", 0.1925, 0.7416, 0.9612], ["O", 0.847, 0.5457, 0.3876], ["O", 0.6273, 0.2171, 0.0876], ["O", 0.4954, 0.8297, 0.6091], ["Zr", 0.5882, 0.931, 0.7521]]}, "run_times": ["r²SCAN and HSE06 on the channel's crystal in our DFT code (4 atoms): 11 s on 16 vCPUs (Intel Xeon).", "melt, quench and vibrations of the glass with PET-MAD, 6 runs (105 atoms): 2,243 to 2,755 s each on 4 vCPUs (AMD EPYC).", "r²SCAN relaxation of the glass in our DFT code, 6 runs (105 atoms): 144 to 437 s each on 16 vCPUs (AMD EPYC, Intel Xeon).", "levels of the glass in our DFT code, once with HSE06 and twice with dielectric-dependent PBE0, 6 runs (105 atoms): 324 to 544 s each on 16 vCPUs (AMD EPYC, Intel Xeon).", "melt and quench of the insulator on the channel with PET-MAD, 10 runs (282 atoms): 797 to 4,370 s each on 16 vCPUs (AMD EPYC, Intel Xeon).", "r²SCAN relaxation of the stack in our DFT code, 10 runs (372 atoms): 378 to 1,005 s each on 16 vCPUs (AMD EPYC, Intel Xeon)."]}